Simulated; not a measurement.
{"formula": "Cs4MnSb2Br12", "space_group": "R-3m", "property": "magnetic ordering temperature, exchange couplings and magnons", "method": {"name": "r²SCAN+U+rVV10 (U = 1.7 eV on Mn) fit to collinear orders' energies, with a classical Monte Carlo", "program": "The DFT code and UppASD 6.0.2", "known_error": "On oxides and fluorides with a U it was mostly too low, and came within a quarter of the measured ordering temperature for 7 of 9 in our first test but only 1 of 11 in a second, where it gave 0.1 to 2 times the measured one, and it was far too high for a ferromagnetic iodide."}, "notes": ["These values belong to the calculated collinear order, which may well not be the real one, and another order would have others.", "The couplings are from the energies of collinear orders, with the relaxed crystal held. 6 runs were made, in cells of up to 38 atoms. The k-meshes have 9 to 16 points.", "The Curie–Weiss temperature is much rougher than an ordering temperature, and can have the wrong sign where couplings compete.", "With the same couplings, quantum spins S would have mean-field and Curie–Weiss temperatures (S + 1)/S times as large as these classical ones.", "With a U the couplings and magnons may still be too strong. Classical spins order too low, which can hide that in the temperature.", "The values leave out spin–orbit coupling.", "The remaining notes are on the crystal's structure and ground state.", "In our tests on five chlorides and bromides, the gap in r²SCAN with a U was up to 1.5 eV too narrow.", "r²SCAN+U+rVV10 can choose the wrong magnetic order, or give one to a crystal that really has none."], "caution": "Some of these results are doubtful; see the notes after them.", "structure": {"cell": {"a": 7.791, "c": 38.227}, "sites": [["Cs", "6c", 0, 0, 0.1233], ["Cs", "6c", 0, 0, 0.3738], ["Mn", "3a", 0, 0, 0], ["Sb", "6c", 0, 0, 0.2449], ["Br", "18h", 0.1606, 0.8394, 0.9597], ["Br", "18h", 0.1648, 0.8352, 0.2071]], "relaxed_in": "r²SCAN+U+rVV10 (U = 1.7 eV on Mn)", "starting_structure": "a guess, made by putting other elements into another crystal's structure, and relaxing or resizing it with learned potentials"}, "values": {"neel_temperature_K": null}, "ground_state": {"method": "r²SCAN+U+rVV10", "program": "dft", "energy_above_hull_meV_per_atom": 5, "magnetic_order": "antiferromagnetic"}, "notes_on_the_results": {"notes": ["The fit is too poor for any of the figures below to be given as a value. Such a misfit comes from couplings of more than two spins, from orbitals that are filled differently in different orders, or from longer couplings than could be fitted.", "They are fitted to E = −Σ J e·e over pairs of unit vectors, so a positive J favours parallel spins. There are 2 couplings, out to 13.5 Å, which take in those of longer bonds. The fit misses the energies by 0.08 meV per spin, where those energies span 0.92 meV per spin. The spins are Mn 5.0 μB, by the orders' net moments.", "The chief couplings in meV, each with the first atom's number of such neighbours and how their spins lie: Mn–Mn −0.18 (6 at 7.79 Å, 67% opposed), −0.04 (6 at 13.51 Å, 33% opposed).", "All of one atom's couplings add up to: Mn +0.28 meV. In such a sum each counts as positive where it favours this order. In the model, parallel spins lie 0.83 meV per spin above this order, with the structure held.", "Cooled in UppASD, the model ends in a spiral or canted state, 0.14 meV per spin below this order. That gain is 50.5% of the cooled state's energy. In that state the Mn–Mn pairs at 7.79 Å that are parallel in this order have a mean cosine of −0.35, and the Mn–Mn pairs at 7.79 Å that are opposed in this order have a mean cosine of −0.56. The gain is under twice what the fit misses its own energies by, so it doesn't show which state is really lower.", "In a classical Monte Carlo (UppASD) the cooled state orders at 0.85 K, against 2.2 K in mean field. That state isn't the collinear order that was calculated. Many other orders have almost the same energy, and the order in which the simulated sample began may only be frozen in, so the Monte Carlo's figure is an upper bound. The Curie–Weiss temperature is −5.3 K for these classical spins.", "The remaining notes are on the crystal's structure and ground state.", "The spins lie 7.8 Å or more apart and hardly couple, so they would be paramagnetic at all but the lowest temperatures."]}, "run_times": {"this_property": ["r²SCAN+U+rVV10 single point, 6 runs (38 atoms, spin-polarised): from 12 s (16 k-points) to 20 s (9 k-points) on 16 vCPUs (Intel Xeon), summing to 90 s.", "UppASD, classical Heisenberg Monte Carlo temperature scan with the model's ground state (2 spins and 12 couplings per cell, supercells of some thousands of spins): 21 s on 16 vCPUs (Intel Xeon).", "Together these used 30 vCPU-minutes."]}}